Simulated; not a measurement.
{"formula": "InAlTe3", "space_group": "Cc", "property": "point defect", "of": {"defect": "Te vacancy", "site": ["Te", "4a", 0.3873, 0.4259, 0.6466]}, "method": {"name": "r²SCAN+rVV10 supercell at one k-point, searched from several starting structures in PBEsol, corrected for its size, and set against HSE06's band edges", "program": "VASP 6.6.1, with our DFT code for the band edges and the permittivity, and pydefect 0.10.1 for the correction", "known_error": "Seven anion vacancies' levels were 0.6 eV from measured ones on average; formation energies were 0.5 eV off for Schottky and Frenkel pairs, nearly all in halides, and a like calculation of neutral oxygen vacancies was 0.8 eV off."}, "notes": ["Charges from +2 to −2 were calculated, in a supercell of 50 atoms whose images lie 11.8 Å apart. There, at one mean-value k-point, away from Γ, VASP relaxed 16 defect structures with PBEsol, and then, with r²SCAN+rVV10, the best at each charge that the defect held. A relaxation stops, often at its first step in the second functional, once it is predicted to gain under 4 meV more in the first or 8 meV in the second, and that gain is counted. One that runs out of steps may have up to 50 meV left. The size correction (after Kumagai and Oba) uses a static permittivity of 10.4 to 13.3 by axis. Of three sites it is on the one that is lowest at a charge of +2, by 0.69 and 0.92 eV in PBEsol. Its other charges were started only there, and on another site its levels may differ.", "Only the nearest neighbours are listed, so longer bonds may be left out.", "The remaining notes are on the crystal's structure and ground state.", "The gap in r²SCAN+rVV10 is typically 20 to 30% too narrow, by our tests.", "With spin–orbit coupling a gap in r²SCAN+rVV10 is usually too narrow, so it needn't be nearer the real one than the gap without."], "caution": "Some of these results are doubtful; see the notes after them.", "structure": {"cell": {"a": 7.405, "b": 13.027, "c": 7.349, "beta": 106.73}, "sites": [["In", "4a", 0, 0.2481, 0], ["Al", "4a", 0.0296, 0.4167, 0.5079], ["Te", "4a", 0.3629, 0.0712, 0.6335], ["Te", "4a", 0.3873, 0.4259, 0.6466], ["Te", "4a", 0.4001, 0.2603, 0.0996]], "relaxed_in": "r²SCAN+rVV10", "starting_structure": "a calculated one, made by putting other elements into a structure from the Materials Project or the Crystallography Open Database and relaxing it with the learned potential PET-OMat"}, "values": {"host_band_gap_eV": 1.6, "stable_charges": [0, -1], "further_charges_may_be_stable": true, "transition_levels": [{"charges": "0/-1", "above_valence_band_eV": 1.39, "below_conduction_band_eV": 0.22}], "formation_energy_with_fermi_level_at_valence_band_top_eV": {"+2": 1.25, "+1": 1.94, "0": 1.07, "-1": 2.45, "-2": 4.08}, "formation_energy_with_fermi_level_in_mid_gap_eV": 1.07, "growth_for_these_energies": {"favours_the_defect": "most", "chemical_potentials_from_elements_at_0_K_eV": {"Te": -0.36}, "in_equilibrium_with": ["solid Al₂Te₃ from the Materials Project", "solid InTe (structure by analogy)"]}, "opposite_growth": {"chemical_potentials_from_elements_at_0_K_eV": {"Te": -0.02}, "in_equilibrium_with": ["solid In₂Te₃ from our own calculations", "solid Al₂Te₅ from the Materials Project"], "adds_to_formation_energy_eV": 0.34}, "unpaired_electrons": {"0": 0, "-1": 1}, "capture_of_a_carrier": {"charge_before": -1, "captures": "hole", "zero_phonon_line_eV": 1.39, "relaxation_energy_eV": 0.38, "mean_phonon_energy_meV": 15, "huang_rhys_factor": 25.8, "classical_barrier_to_nonradiative_capture_eV": 0.67, "emission_peak_if_radiative_eV": 1.01, "emission_width_at_300_K_eV": 0.33}}, "ground_state": {"method": "r²SCAN+rVV10", "program": "our DFT code", "energy_above_hull_meV_per_atom": 0, "magnetic_order": "none"}, "notes_on_the_results": {"notes": ["Aligned by the mean electrostatic potential, HSE06's valence-band top lies 0.24 eV below r²SCAN+rVV10's, and its conduction-band bottom 0.17 eV above r²SCAN+rVV10's, whose gap is 1.20 eV with the supercell's settings. These values leave out spin–orbit coupling, which narrows the ground state's gap by 0.14 eV. Unless it is said below, a deep level stays put while those edges move, so its depth changes by that edge's shift.", "No positive state was found to be stable in the gap (though the crossing (+2/0) lies only 0.09 eV inside the valence band).", "At a charge of 0, its nearest Al (at first 2.55 Å away) moves about 0.3 Å inwards, and its nearest In (at first 2.74 Å away) moves about 0.65 Å inwards. At a charge of −1, with one unpaired electron and 62% of the atoms' spin on one Al, one In and one Te, its nearest Al (at first 2.55 Å away) moves about 0.3 Å inwards, and its nearest In (at first 2.74 Å away) moves about 0.85 Å inwards.", "At a charge of +2 it or the atoms near it can rearrange, but the best such structure that was found misses being stable by 0.18 eV where it comes nearest: one In atom nearby moves 1.7 Å away from the site, and then has 4 Te at 2.73 to 3.13 Å and 1 Al at 3.33 Å.", "At a charge of −1 the defect can capture a hole from the valence-band top, which frees 1.39 eV. The atoms then move, by 7.8 amu^½ Å in mass-weighted distance, and give 0.38 eV to phonons, so the emission peaks at 1.01 eV. Of that relaxation, 0.05 eV is the correction for the cell's size, mostly for the ions' polarisation beyond it. The motion and its forces are only those within the cell. By the forces that set off that motion, the phonons' mean energy is 15 meV, and so the Huang–Rhys factor is 26. That makes the band 0.18 eV wide at half its height in the cold, and 0.33 eV at 300 K. The two states' parabolas cross 0.67 eV up, which is the classical barrier to capture without light. Any error in HSE06's gap passes into these energies. Stiff modes rule the phonons' mean energy, so the Huang–Rhys factor is a lower bound. In our tests in GaN, this method's emission peaks were 0.15 to 0.9 eV too low.", "A separate search, for the crystal's doping limits, found this defect lower, with a formation energy at the valence-band top of 3.85 eV at a charge of −2, though perhaps on another site. So a stable charge or a level may be missing or wrong here."]}, "run_times": {"this_property": ["Our DFT code, r²SCAN single point, 2 runs (10 atoms): 8 s (3×3×3 k-mesh) and 29 s (5×5×5 k-mesh) on 4 vCPUs (Intel Xeon 6975P-C).", "Our DFT code, r²SCAN single point with band energies, 2 runs (10 atoms, 3×3×3 k-mesh): 10 s (bands at 26 k-points) and 93 s (bands at 79 k-points) on 4 vCPUs (AMD EPYC).", "Our DFT code, r²SCAN single point with band energies (10 atoms, 3×3×3 k-mesh, bands at 17 k-points): 6 s on 16 vCPUs (Intel Xeon).", "Our DFT code, HSE06 single point with band energies (10 atoms, 45 k-points, bands at 4 k-points): 2.6 min on 16 vCPUs (AMD EPYC).", "Our DFT code, r²SCAN single point with band energies (10 atoms, 4×4×4 k-mesh, bands at 4 k-points): 19 s on 4 vCPUs (AMD EPYC).", "Our DFT code, r²SCAN DFPT Γ-point phonons, permittivity and Born charges with their ground state (10 atoms, 45 k-points, 5×5×5 k-mesh for the density and further k-points of its own for the field's response): 2.6 min on 16 vCPUs (AMD EPYC).", "pydefect, finite-size charge corrections, 17 runs: 2 to 3 s each on 4 vCPUs (AMD EPYC), summing to 43 s.", "Its runs, timed or not, include those on the perfect crystal, and any on an element, but not those behind its hull of competing phases."]}}